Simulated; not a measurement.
{"formula": "LaMg4Co", "space_group": "Pmma", "property": "magnetic ground state among collinear orders", "method": {"name": "r²SCAN", "program": "dft", "known_error": "On metals of V to Ni other than oxides and halides in our tests, it told rightly whether a magnet has a net moment or is an antiferromagnet in 82 of 96, made strong magnets' net moments 14% too large on average, and gave moments to 13 of 22 that have no magnetic order. Its competing phases and elements may have used any of our builds. Put on one zero, their energies agreed within 0.13 meV per atom in nine of ten, but about one magnetic run in fifty ended in another state."}, "notes": ["r²SCAN puts the magnetic metals Cr, Fe and Co too low in energy beside many of their compounds, so one that has been made can seem unstable, most of all where that element is among its competing phases."], "values": {"magnetic_order": "none", "kind_of_order_is_decided_in_this_method": true, "net_moment_μB_per_formula_unit": 0.0}, "structure": {"cell": {"a": 8.185, "b": 4.617, "c": 7.195}, "sites": [["La", "2e", 0.25, 0, 0.4427], ["Mg", "2a", 0, 0, 0], ["Mg", "2f", 0.25, 0.5, 0.0421], ["Mg", "4j", 0.0601, 0.5, 0.7086], ["Co", "2e", 0.25, 0, 0.7543]], "relaxed_in": "r²SCAN", "starting_structure": "a calculated one from the Alexandria database"}, "ground_state": {"method": "r²SCAN", "program": "dft", "energy_above_hull_meV_per_atom": 100}, "notes_on_the_results": {"notes": ["No lower state came from starting with parallel or opposed spins."]}}